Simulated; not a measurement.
{"formula": "BiCu3S3", "space_group": "P2_12_12_1", "property": "point defect", "of": {"defect": "interstitial Cu"}, "method": {"name": "r²SCAN supercell at one k-point, searched from several starting structures in PBEsol, corrected for its size, and set against HSE06's band edges", "program": "VASP 6.6.1, with our DFT code for the band edges and the permittivity, and pydefect 0.10.1 for the correction"}, "notes": ["Charges from +3 to −1 were calculated, in a supercell of 56 atoms whose images lie 10.2 Å apart. There, at one mean-value k-point, away from Γ, VASP relaxed twelve defect structures with PBEsol, and then, with r²SCAN, the best at each charge that the defect held. A relaxation stops, often at its first step in the second functional, once it is predicted to gain under 4 meV more in the first or 8 meV in the second, and that gain is counted. One that runs out of steps may have up to 50 meV left. The size correction (after Kumagai and Oba) uses a static permittivity of 12.9 to 15.9 by axis.", "The remaining notes are on the crystal's structure and ground state.", "r²SCAN puts Cu's and Ag's filled d levels too high, so such a compound's gap is typically 0.6 to 1.1 eV too narrow, and can close.", "With spin–orbit coupling a gap in r²SCAN is usually too narrow, so it needn't be nearer the real one than the gap without."], "caution": "Some of these results are doubtful; see the notes after them.", "values": {"host_band_gap_eV": 1.71, "stable_charges": [1, 0, -1], "transition_levels": [{"charges": "+1/0", "above_valence_band_eV": 1.23, "below_conduction_band_eV": 0.48}, {"charges": "0/-1", "above_valence_band_eV": 1.4, "below_conduction_band_eV": 0.31}], "formation_energy_with_fermi_level_at_valence_band_top_eV": {"+1": -0.08, "0": 1.14, "-1": 2.55}, "formation_energy_with_fermi_level_in_mid_gap_eV": 0.77, "growth_for_these_energies": {"favours_the_defect": "most", "chemical_potentials_from_elements_at_0_K_eV": {"Cu": 0.0}, "in_equilibrium_with": ["the phases into which the crystal would decompose, in its place", "elemental Cu"]}, "unpaired_electrons": {"+1": 0, "0": 1, "-1": 0}, "capture_of_a_carrier": {"charge_before": 0, "captures": "hole", "zero_phonon_line_eV": 1.23, "relaxation_energy_eV": 0.29, "mean_phonon_energy_meV": 10, "huang_rhys_factor": 28.2, "classical_barrier_to_nonradiative_capture_eV": 0.74, "emission_peak_if_radiative_eV": 0.93, "emission_width_at_300_K_eV": 0.29}}, "structure": {"cell": {"a": 6.659, "b": 7.73, "c": 10.46}, "sites": [["Bi", "4a", 0.1232, 0.1961, 0.263], ["Cu", "4a", 0.0256, 0.5599, 0.5417], ["Cu", "4a", 0.0645, 0.1734, 0.5962], ["Cu", "4a", 0.1282, 0.3637, 0.9145], ["S", "4a", 0.0932, 0.8088, 0.4271], ["S", "4a", 0.1019, 0.8271, 0.0585], ["S", "4a", 0.118, 0.5514, 0.7491]], "relaxed_in": "r²SCAN", "starting_structure": "a measured one from the Crystallography Open Database"}, "ground_state": {"method": "r²SCAN", "program": "our DFT code", "energy_above_hull_meV_per_atom": 12, "magnetic_order": "none"}, "notes_on_the_results": {"notes": ["Aligned by the mean electrostatic potential, HSE06's valence-band top lies 0.70 eV below r²SCAN's, and its conduction-band bottom level with r²SCAN's, whose gap is 1.00 eV with the supercell's settings. These values leave out spin–orbit coupling, which narrows the ground state's gap by 0.38 eV. Unless it is said below, a deep level stays put while those edges move, so its depth changes by that edge's shift.", "At a charge of −1 the electron has a wide orbital made of the band's own states, so that electron's energy is counted from the conduction-band bottom, and moves with it from r²SCAN to HSE06.", "At a charge of +1, it has 2 S at 2.22 Å and 3 Cu at 2.51 to 2.65 Å. At a charge of 0, with one unpaired electron and 36% of the atoms' spin on one Bi, it has 3 S at 2.22 to 2.59 Å and 2 Cu at 2.56 Å, and one Bi atom has moved 0.8 Å away from it. At a charge of −1, it has 3 S at 2.25 to 2.59 Å, 2 Cu at 2.58 Å and 1 Bi at 2.69 Å, and one Bi atom has moved 1.0 Å away from it.", "These energies put the crystal 12 meV per atom above its competing phases of other formulas, which is within the functional's error, so it is taken as level with them, which narrows the chemical potentials' range or fixes them.", "At a charge of 0 the defect can capture a hole from the valence-band top, which frees 1.23 eV. The atoms then move, by 12.9 amu^½ Å in mass-weighted distance, and give 0.29 eV to phonons, so the emission peaks at 0.93 eV. By the forces that set off that motion, the phonons' mean energy is 10 meV, and so the Huang–Rhys factor is 28. That makes the band 0.13 eV wide at half its height in the cold, and 0.29 eV at 300 K. The two states' parabolas cross 0.74 eV up, which is the classical barrier to capture without light. Any error in HSE06's gap passes into these energies. Stiff modes rule the phonons' mean energy, so the Huang–Rhys factor is a lower bound. This isn't the light of a transition within Cu's own d or f shells, which wasn't calculated. In our tests in GaN, this method's emission peaks were 0.15 to 0.9 eV too low.", "At a charge of −1 at least one starting structure didn't settle, or rearranged the whole cell, and is left out. Where Cu has a partly filled d or f shell, its levels are less sure, since r²SCAN misplaces such a shell.", "With the Fermi level less than 0.08 eV above the valence-band top its energy is below zero, so it would form until it had pushed the Fermi level back.", "The charge 0 is stable by only 0.09 eV, which is within this method's error, so it may not be stable at all. Each charge's spin was chosen at a k-point that splits degenerate levels, and in PBEsol unless another came close there, so a higher one may be the true one. Only its likeliest places were calculated, so a lower one may have been missed. Only the nearest neighbours are listed, so longer bonds may be left out.", "The remaining notes are on the crystal's structure and ground state.", "The ground state's band edges weren't searched for again with spin–orbit coupling, so its gap with that may be too wide."], "on_the_method": {"known_error": "This sort of defect wasn't checked systematically, but donors' levels deeper than 0.1 eV were 0.4 eV from measured ones on average, and anion vacancies' 0.6 eV; formation energies were 0.5 eV off for Schottky and Frenkel pairs, nearly all in halides, and a like calculation of neutral oxygen vacancies was 0.8 eV off."}}, "run_times": {"this_property": ["Our DFT code, r²SCAN single point (28 atoms, 24 k-points): 42 s on 4 vCPUs (AMD EPYC).", "Our DFT code, HSE06 single point with band energies (28 atoms, 36 k-points, bands at 4 k-points): 11 min on 32 vCPUs (Intel Xeon).", "Our DFT code, r²SCAN single point with band energies (28 atoms, 54 k-points, bands at 4 k-points): 18 s on 16 vCPUs (Intel Xeon).", "Our DFT code, r²SCAN DFPT Γ-point phonons, permittivity and Born charges with their ground state (28 atoms, 54 k-points, further k-points of its own for the field's response): 6.0 min on 16 vCPUs (AMD EPYC).", "pydefect, finite-size charge corrections, 13 runs: 2 to 3 s each on 4 vCPUs (AMD EPYC), summing to 27 s.", "Its runs, timed or not, include those on the perfect crystal, and any on an element, but not those behind its hull of competing phases."]}}